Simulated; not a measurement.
{"fragment": "AlCl3", "formula": "AlCl3", "covered_by": "AlCl*, 5 in the cell, or 4.8 a nm²", "face": "Ir(111)", "about": "Part of a network of reactions for the thermal atomic layer deposition of Ir on itself. The slab was cut from the crystal at rev-vdW-DF2's lattice (a = 3.859 Å), and is 11.1 Å thick, with its lowest 67% of atoms held. In rev-vdW-DF2's tests of this slab with Cl, CO and an adatom, a finer k-mesh than the energies' moved an energy of adsorption by up to 0.02 eV (1.0%), a wider cell (where the site was the same) by 0.05 eV (2.3%), and more held layers by 0.06 eV (2.9%), where the percentages are of those energies' mean size.", "method": "Plane-wave PAW DFT in our DFT code. rev-vdW-DF2 made the structures and vibrations, from starts that learned potentials proposed, and r²SCAN+rVV10, optB88-vdW and RPBE are single points on those structures. optB88-vdW is close kin to rev-vdW-DF2, so their agreement shows little. RPBE has no dispersion, so it binds large fragments too weakly, to the slab and to each other. A star marks what is adsorbed. Energies are electronic, with no zero-point energy unless they say so. PET-MAD ran with D3 dispersion. The slab is Ir96, with its lowest 64 atoms held, in a cell of 1.03 nm² by 30 Å, with a dipole correction. Its k-mesh is 2×2 shifted for structures and 3×3 shifted for energies, which are extrapolated from a Gaussian smearing of 0.2 eV. Each energy had a search for lower electronic states. rev-vdW-DF2's also tested for a magnet, and the other methods have spin only where it found one. In a bond or a structure the slab's atoms are marked (s) and the layer's (l), and z is from the slab's highest atom under the layer alone. Atoms count as bonded within 1.22 times the sum of their covalent radii plus 0.1 Å, and hollows of different stacking aren't told apart. Wavenumbers are with the slab held still, so by the reduced mass the stretch of a bond to one of its atoms is too low, by up to about half where that atom is much the lighter. The layer is held still too, so the stretch of a heavy atom's bond to one of its light atoms can be several times too low. The layer's copies are spectators, and whatever the equation names is added to them. Every structure has that same count, which stay whole on the slab but are arranged anew, and its energy is taken against the layer alone, as its own search arranged it, which needn't be the lowest way. What is added can squeeze the spectators into the rest of a small cell, which can cost more than on a wide face at this coverage. Only a metal atom that is added, bare or in a complex, may bond to spectators, and not if one of its ligands is their like. Any other bond to one counts as another species, and so as another step. Whether such a layer would form, or last at a process's temperature, isn't tested here.", "the_layer_alone_in_rev-vdW-DF2": {"copies_by_their_bonds": {"Al to 3 Ir": 5}, "contacts_of_bonding_length_between_copies": {"Al–Al": 4, "Al–Cl": 4}}, "known_errors": ["Against 9 binding energies of H, O and small molecules on Ru, Rh and Ir, derived from measurements, the mean absolute error was 0.33 eV (29% of the mean size) in rev-vdW-DF2, 0.49 (43%) in r²SCAN+rVV10, 0.33 (29%) in optB88-vdW and 0.29 (25%) in RPBE. In rev-vdW-DF2, all of them were too strong. RPBE's error is mostly that of NH₃ and two alkanes, which it binds too weakly or not at all. In rev-vdW-DF2, 7 differences between them of over 0.2 eV (0.61 on average) were 25% off, and 100% had the right sign. So rev-vdW-DF2 missed our pass mark (0.2 eV and 25%, with differences under 50% off and 85% right in sign). Trends between faces are barely tested. No measured case had a halogen, a precursor or a large ligand, or was on Mo or a compound.", "In all 26 whole reactions that were checked against tabulated enthalpies (of metal halides, carbonyls and RuO₄), all four methods put the way from the gaseous precursor to the film too far uphill, by a mean 1.6 to 1.9 eV a molecule (47% to 57% of the mean size). Their spread doesn't show this error, and how it's shared among the steps is unknown.", "That check is of clean faces. Among spectators only two values were checked, water's binding among O on Ru and CO's barrier to burning among O on Rh (with 0.44 of a layer, against the measured 0.5), and the mean absolute error was 0.18 eV (20% of the mean size) in rev-vdW-DF2, 0.33 (37%) in r²SCAN+rVV10, 0.18 (21%) in optB88-vdW and 0.27 (30%) in RPBE. These are too few for a pass.", "A lower arrangement may exist. A fragment that is no step's reactant has seldom had such a start.", "Of 161 random states and tops on covered faces, a search twice as long from another seed found one lower by over 0.1 eV for 29 (18%), by 1.12 eV at most, and only a higher one for 25. It found one for 1 of the 2 that had none.", "In 14 random cases with no spin in the narrower cells, VASP's r²SCAN+rVV10 gave the saddles' heights over their two ends within 0.008 eV of this program's on average (1.0% of their mean size), and 0.04 eV at worst."], "search": "The learned potential PET-MAD relaxed 56 starts, and then 32 changes to the lowest. The starts brought the free molecule down onto the layer or into a hole in it, or took its poses from the clean face, so a lower form may lie behind a barrier. Some were set aside, as it bonded to a spectator (18 starts). Another learned potential relaxed the lowest again. DFT relaxed 5 of the proposed structures.", "reaction": "AlCl3(g) → AlCl3*", "its_energy_eV": {"covered": {"rev-vdW-DF2": -2.1, "r²SCAN+rVV10": -2.39, "optB88-vdW": -2.22, "RPBE": -0.54, "range": "1.85 eV, 102% of their mean size (0.29 eV without RPBE)", "signs": "agree"}, "clean": {"rev-vdW-DF2": -2.06, "r²SCAN+rVV10": -2.46, "optB88-vdW": -2.04, "RPBE": -0.84}}, "rise_from_the_clean_face_eV": {"rev-vdW-DF2": -0.04, "r²SCAN+rVV10": 0.07, "optB88-vdW": -0.18, "RPBE": 0.29, "range": "0.47 eV, 324% of their mean size (0.25 eV without RPBE)", "signs": "differ"}, "entrance": "PET-MAD pressed the molecule through the layer onto the slab and lifted it off in several ways, and DFT relaxed only the highest point of the lowest one or two, with the height of its centre held and springs that keep its bonds from stretching far, which can raise it. A point whose layer then moved by over 0.8 Å is passed over, so the easiest way in may be lower. It lay 5.2 Å from the slab, and at -0.47 eV against the free molecule in rev-vdW-DF2. So no clear barrier over the gas was seen, but the potential may hide one further in.", "in_rev-vdW-DF2": {"bonded": "Al to 1 Ir; Cl to 1 Ir", "bonded_on_the_clean_face": "Al to 3 Ir; Cl to 1 Ir (×2)", "bonds_to_the_slab_Å": {"Al1–Ir(s)": [2.46], "Cl3–Ir(s)": [2.52]}, "own_bonds_Å": {"Al1–Cl2": 2.16, "Al1–Cl3": 2.29, "Al1–Cl4": 2.16}, "bader_charge_e": 0.05, "bader_charges_e": {"Al1": 2.28, "Cl2": -0.8, "Cl3": -0.64, "Cl4": -0.8}, "work_function_eV": {"the_layer_alone": 5.12, "with_it": 5.57}, "wavenumbers_cm-1": "37 47 52 73 91 129 135 177 241 323 422 471", "to_the_nearest_spectators_Å": ["Cl4–Cl(l) 3.87", "Cl2–Cl(l) 3.90", "Cl3–Al(l) 4.10"], "structure_Å": "Al1 0.00 0.00 2.27; Cl2 1.87 0.37 3.28; Cl3 -1.15 1.98 2.41; Cl4 -1.25 -1.44 3.29; Ir(s) 0.16 -0.34 -0.16; Ir(s) -1.21 2.04 -0.10; Cl(l) -2.57 -5.07 3.56; Cl(l) 5.68 -0.45 3.54; Al(l) 1.51 5.04 1.83"}, "doubts": ["Some of these results are doubtful; see the notes after them."], "notes_on_the_results": {"doubts": ["In rev-vdW-DF2 1 of 5 starts of AlCl3* didn't stay as they were. The lowest of those bonded to a spectator, or changed or pushed off one, 1.04 eV above the given state."]}, "run_times": ["a search for a fragment's layers with the learned potential PET-MAD (128 atoms): 3,060 s on 16 vCPUs (AMD EPYC).", "anneals by molecular dynamics, and relaxations with a learned potential, and not DFT (106 atoms): 106 s on one shared H100.", "relaxations with a learned potential, and not DFT, 2 runs (106 to 110 atoms): 1 to 3 s each on one shared H100.", "rev-vdW-DF2 relaxation of a slab in our DFT code, 9 runs (106 to 110 atoms): 88 to 392 s each on 16 vCPUs (AMD EPYC, Intel Xeon).", "rev-vdW-DF2 single point on a slab in our DFT code, with a search for lower electronic states, 6 runs (106 to 110 atoms): 85 to 631 s each on 16 vCPUs (AMD EPYC, Intel Xeon).", "a search for a fragment's poses with the learned potential PET-MAD (100 atoms): 926 s on 16 vCPUs (Intel Xeon).", "a search for a fragment's poses among spectators with the learned potential PET-MAD (110 atoms): 1,407 s on 16 vCPUs (Intel Xeon).", "r²SCAN+rVV10 single point on a slab in our DFT code, with a search for lower electronic states, 4 runs (106 to 110 atoms): 226 to 491 s each on 16 vCPUs (AMD EPYC, Intel Xeon).", "optB88-vdW single point on a slab in our DFT code, with a search for lower electronic states, 4 runs (106 to 110 atoms): 77 to 150 s each on 16 vCPUs (AMD EPYC, Intel Xeon).", "RPBE single point on a slab in our DFT code, with a search for lower electronic states, 4 runs (106 to 110 atoms): 64 to 133 s each on 16 vCPUs (AMD EPYC, Intel Xeon).", "rev-vdW-DF2 force constants of an adsorbate by finite differences in our DFT code (110 atoms): 837 s on 16 vCPUs (AMD EPYC).", "rev-vdW-DF2 relaxation with a molecule's height held in our DFT code, with the learned potential PET-MAD choosing the steps, 2 runs (110 atoms): 211 to 345 s each on 16 vCPUs (AMD EPYC, Intel Xeon)."]}